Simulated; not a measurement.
{"formula": "C8H18O4S4", "space_group": "C2/c", "property": "electric field gradients and quadrupole couplings", "method": {"name": "r²SCAN+rVV10", "program": "dft", "known_error": "In our tests on 74 crystals, 83 quadrupole couplings of various elements lay typically 10% from the measured ones, and within 25% four times in five, though small ones can be far off."}, "notes": ["The gradients are for atoms at rest. Vzz is the tensor's principal value of largest size. A coupling is the size of eQVzz/h, for the isotope's tabulated quadrupole moment Q (Stone, IAEA, INDC(NDS)-0833, 2021). A site's number counts its element's sites in the structure's order.", "Our tests had no ²H. Where water or a CH₃, NH₃ or NH₄ group turns, a measured coupling is an average, and can be far smaller.", "The remaining notes are on the crystal's structure and ground state.", "In a crystal of molecules, the gap in r²SCAN+rVV10 was typically 35 to 45% narrower than by G₀W₀ in our tests."], "caution": "Some of these results are doubtful; see the notes after them.", "structure": {"cell": {"a": 12.172, "b": 5.571, "c": 19.795, "beta": 99.08}, "sites": [["C", "8f", 0.0904, 0.144, 0.0631], ["C", "8f", 0.1459, 0.332, 0.1127], ["C", "8f", 0.2046, 0.4766, 0.5759], ["C", "8f", 0.2244, 0.2211, 0.1718], ["H", "8f", 0.0369, 0.2261, 0.02], ["H", "8f", 0.043, 0.0149, 0.0884], ["H", "8f", 0.1561, 0.0453, 0.0434], ["H", "8f", 0.1501, 0.4056, 0.5313], ["H", "8f", 0.1847, 0.0735, 0.195], ["H", "8f", 0.2042, 0.3511, 0.8486], ["H", "8f", 0.2359, 0.3301, 0.6102], ["H", "8f", 0.2244, 0.064, 0.9413], ["H", "8f", 0.2552, 0.3529, 0.2108], ["O", "8f", 0.0502, 0.4374, 0.9072], ["O", "8f", 0.0876, 0.3277, 0.6959], ["S", "8f", 0.0368, 0.494, 0.1482], ["S", "8f", 0.0444, 0.228, 0.2971]], "relaxed_in": "r²SCAN+rVV10", "starting_structure": "a measured one from the Crystallography Open Database"}, "values": {"sites": {"C1": {"Vzz_1e21_V_per_m2": 1.12, "asymmetry": 0.42}, "C2": {"Vzz_1e21_V_per_m2": 2.86, "asymmetry": 0.15}, "C3": {"Vzz_1e21_V_per_m2": 1.26, "asymmetry": 0.13}, "C4": {"Vzz_1e21_V_per_m2": 1.29, "asymmetry": 0.05}, "H1": {"Vzz_1e21_V_per_m2": 2.78, "asymmetry": 0.04, "isotope": "2H", "quadrupole_coupling_size_MHz": 0.192, "highest_NQR_line_MHz": 0.146}, "H2": {"Vzz_1e21_V_per_m2": 2.74, "asymmetry": 0.03, "isotope": "2H", "quadrupole_coupling_size_MHz": 0.189, "highest_NQR_line_MHz": 0.144}, "H3": {"Vzz_1e21_V_per_m2": 2.8, "asymmetry": 0.03, "isotope": "2H", "quadrupole_coupling_size_MHz": 0.193, "highest_NQR_line_MHz": 0.146}, "H4": {"Vzz_1e21_V_per_m2": 2.77, "asymmetry": 0.04, "isotope": "2H", "quadrupole_coupling_size_MHz": 0.191, "highest_NQR_line_MHz": 0.145}, "H5": {"Vzz_1e21_V_per_m2": 2.76, "asymmetry": 0.03, "isotope": "2H", "quadrupole_coupling_size_MHz": 0.191, "highest_NQR_line_MHz": 0.145}, "H6": {"Vzz_1e21_V_per_m2": 2.74, "asymmetry": 0.04, "isotope": "2H", "quadrupole_coupling_size_MHz": 0.19, "highest_NQR_line_MHz": 0.144}, "H7": {"Vzz_1e21_V_per_m2": 2.78, "asymmetry": 0.03, "isotope": "2H", "quadrupole_coupling_size_MHz": 0.192, "highest_NQR_line_MHz": 0.145}, "H8": {"Vzz_1e21_V_per_m2": 2.76, "asymmetry": 0.04, "isotope": "2H", "quadrupole_coupling_size_MHz": 0.191, "highest_NQR_line_MHz": 0.145}, "H9": {"Vzz_1e21_V_per_m2": 2.83, "asymmetry": 0.03, "isotope": "2H", "quadrupole_coupling_size_MHz": 0.196, "highest_NQR_line_MHz": 0.148}, "O1": {"Vzz_1e21_V_per_m2": 11.5, "asymmetry": 0.24, "Vzz_axis": "towards a neighbouring S", "isotope": "17O", "quadrupole_coupling_size_MHz": 7.14, "highest_NQR_line_MHz": 2.12}, "O2": {"Vzz_1e21_V_per_m2": 11.1, "asymmetry": 0.33, "Vzz_axis": "towards a neighbouring S", "isotope": "17O", "quadrupole_coupling_size_MHz": 6.87, "highest_NQR_line_MHz": 2.02}, "S1": {"Vzz_1e21_V_per_m2": -3.78, "asymmetry": 0.83, "isotope": "33S", "quadrupole_coupling_size_MHz": 6.34, "highest_NQR_line_MHz": 3.51}, "S2": {"Vzz_1e21_V_per_m2": -26.3, "asymmetry": 0.62, "isotope": "33S", "quadrupole_coupling_size_MHz": 44.1, "highest_NQR_line_MHz": 23.4}}}, "ground_state": {"method": "r²SCAN+rVV10", "program": "dft", "energy_above_hull_meV_per_atom": 127, "magnetic_order": "none"}, "notes_on_the_results": {"notes": ["By Löwdin's projections, O1's p orbital along the axis of Vzz holds 1.45 electrons, and the two across it 1.74 each on average; O2's p orbital along the axis of Vzz holds 1.45 electrons, and the two across it 1.73 each on average. These counts move charge from anions to cations, so they compare only between sites with like neighbours, and to about 0.03 electron. In our tests such counts followed large changes of a gradient, but not always those of about 10%.", "Where the asymmetry is near 1, Vzz's sign and axis say little."]}, "run_times": {"this_property": ["r²SCAN+rVV10 single point with electric field gradients (68 atoms, 60 k-points): 16 s on 16 vCPUs (AMD EPYC).", "r²SCAN+rVV10 single point (68 atoms, 60 k-points): 31 s on 16 vCPUs (AMD EPYC).", "Together these used 13 vCPU-minutes."]}}